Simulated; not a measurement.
{"property": "how strain changes a point defect's energies", "host": "θ-phase CuAl2", "formula": "CuAl2", "defect": "Ag on a site of Al", "symbol": "Ag_Al", "method": "Plane-wave PAW DFT, in a supercell of 96 sites with 6×6×6 k-points, Methfessel–Paxton smearing of 0.2 eV and the defect's own symmetry, at 0 K and without vibrations, dispersion or spin–orbit coupling. It started on that site and was rattled and relaxed, and no other site was searched. PBEsol relaxed the atoms to 0.005 eV/Å without strain, and to 0.01 at each strain of the series. r²SCAN and RPBE each moved the atoms again, without strain. Each method has its own lattice and elastic constants, and its cutoff's middle is 390 eV in PBEsol, 450 eV in r²SCAN and 390 eV in RPBE. Each relaxed cell was searched for lower electronic states of that symmetry. A strained one starts from the unstrained structure and magnetic order, so another form may come lower under strain. Dipoles come from the stress less the perfect supercell's, averaged over the defect's own symmetry.", "known_error": "On about 4×4×4 k-points the main method (PBEsol, or RPBE in Fe, Co and Ni) missed 63 measured volumes of solutes and vacancies in elemental metals by just over 25% of their mean size on average, with every clear sign right, which narrowly fails a mark that was set beforehand. It was worst in iron and for both vacancies that were checked, whose contractions came out about twice the measured ones. No compound was checked. The series' departures from straight lines depend on the k-mesh, and are unsure.", "definitions": "Strain and stress are positive in tension. The conventional cell's a lies along x and its b in the plane of x and y, and tensors are listed as xx, yy, zz, yz, xz and xy. The elastic dipole is minus the formation energy's slope in the strain, with the atoms' chemical potentials fixed. The relaxation volume is that energy's slope in the pressure, where 1 Å³ is 6.24 meV/GPa. It's the crystal's change of volume at a fixed number of sites. An atom's listed neighbours are only its nearest, and may leave out bonds that are over about a tenth longer. Under biaxial strain the crystal is a film on the named plane with a free face, and under uniaxial stress a bar along the named direction with free sides, both by linear elasticity.", "notes": ["In this host the slopes under biaxial strain or uniaxial stress may depend on the k-mesh. In three of eight repeats on a finer k-mesh in non-cubic metals, a single defect's slope under biaxial strain or uniaxial stress moved by 12 to 17%, while its volume held."], "host_crystal": {"space_group": "I4/mcm", "a_b_c_Å": {"PBEsol": [5.999, 5.999, 4.818], "r²SCAN": [6.001, 6.001, 4.8], "RPBE": [6.107, 6.107, 4.913]}, "volume_per_atom_Å3": {"PBEsol": 14.45, "r²SCAN": 14.4, "RPBE": 15.27}, "bulk_modulus_GPa": {"PBEsol": 109, "r²SCAN": 114, "RPBE": 94}, "elastic_constants_in_PBEsol_GPa": {"C11": 186, "C12": 78, "C13": 65, "C33": 194, "C44": 33, "C66": 54}}, "structure_in_PBEsol": {"point_group_within_0.04_Å": "mm2", "in_words": "One Ag has 4 Cu at 2.66 Å, 1 Al at 2.67 Å and 2 Al at 2.85 Å, and lies on a site of Al, which in the perfect crystal has 5 neighbours at a mean 2.59 Å.", "nearest_atoms_Å": ["Ag 0.00 0.00 0.00", "Al -1.89 -1.89 0.00", "Cu -0.93 2.18 1.21", "Cu -0.93 2.18 -1.21", "Cu 2.18 -0.93 -1.21", "Cu 2.18 -0.93 1.21", "Al 1.13 1.13 2.36", "Al 1.13 1.13 -2.36"]}, "Bader_charges_and_volumes_in_PBEsol": "Ag -0.66 e and 19.7 Å³; the perfect host's Al +0.90 e and 11.9 Å³; the perfect host's Cu -1.81 e and 19.5 Å³", "elastic_dipole_eV": {"PBEsol": [1.8, 1.8, -1.7, 0.0, 0.0, -1.1], "r²SCAN": [2.5, 2.5, -1.3, 0.0, 0.0, -1.1], "RPBE": [2.4, 2.4, -0.5, 0.0, 0.0, -0.9]}, "relaxation_volume_Å3": {"PBEsol": 0.9, "r²SCAN": 1.7, "RPBE": 2.4}, "slopes_of_the_formation_energy": {"meV_per_%_of_biaxial_strain": {"(0 0 1)": {"PBEsol": -48, "r²SCAN": -59, "RPBE": -52}}, "meV_per_%_of_strain_under_uniaxial_stress": {"[1 0 0]": {"PBEsol": -16, "r²SCAN": -19, "RPBE": -17}}}, "agreement_of_the_methods": "Each of the defect's volumes and slopes has 3 methods. Of the 3 that aren't close to zero, they agree on every sign, and their range is a median 18% of the largest size.", "series_in_PBEsol": {"hydrostatic_pressure": {"volume_change_%": [-1.5, 0.0, 1.5], "pressure_GPa": [1.69, 0.0, -1.58], "defect": {"change_in_formation_energy_meV": [10, 0, -9], "mean_distance_from_Ag_to_its_4_nearest_Cu_Å": [2.648, 2.661, 2.674]}}, "biaxial_strain_on_(0 0 1)": {"strain_%": [-2.0, -1.0, 0.0, 1.0, 2.0], "stress_GPa": [-4.53, -2.26, 0.0, 2.13, 4.16], "volume_change_per_unit_strain": 1.33, "defect": {"change_in_formation_energy_meV": [84, 45, 0, -53, -116], "mean_distance_from_Ag_to_its_4_nearest_Cu_Å": [2.617, 2.639, 2.661, 2.683, 2.708]}}, "uniaxial_stress_along_[1 0 0]": {"strain_%": [-1.0, 0.0, 1.0], "stress_GPa": [-1.43, 0.0, 1.45], "volume_change_per_unit_strain": 0.44, "defect": {"change_in_formation_energy_meV": [14, 0, -19], "mean_distance_from_Ag_to_its_4_nearest_Cu_Å": [2.654, 2.661, 2.668]}}}, "run_times": ["PBEsol relaxation, in the DFT code (96 atoms): 12 s on 32 vCPUs (AMD EPYC).", "PBEsol relaxation and search for lower states of the perfect supercell, in the DFT code (96 atoms): 37 s on 32 vCPUs (AMD EPYC).", "PBEsol relaxation and search for lower states, in the DFT code (96 atoms): 146 s on 32 vCPUs (AMD EPYC).", "PBEsol relaxations and searches for lower states under strain of the perfect supercell, in the DFT code, 3 runs (96 atoms): 70 to 139 s each on 32 vCPUs (AMD EPYC).", "PBEsol relaxations and searches for lower states under strain, in the DFT code, 3 runs (96 atoms): 345 to 1,099 s each on 32 vCPUs (Intel Xeon).", "r²SCAN relaxation and search for lower states of the perfect supercell, in the DFT code (96 atoms): 51 s on 32 vCPUs (AMD EPYC).", "r²SCAN relaxation and search for lower states, in the DFT code (96 atoms): 343 s on 32 vCPUs (Intel Xeon).", "RPBE relaxation and search for lower states of the perfect supercell, in the DFT code (96 atoms): 33 s on 32 vCPUs (AMD EPYC).", "RPBE relaxation and search for lower states, in the DFT code (96 atoms): 308 s on 32 vCPUs (AMD EPYC)."]}